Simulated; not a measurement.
{"series": "infrared bands: dissociative adsorption, as the crystal changes (reaction: PH₃(g) → PH₂* + H*; face: (001)-2×1; cover of the other sites: none; site: the two atoms of one dimer)", "what_changes": "the crystal", "about": "These values are gathered from the members' own records, and the series may have further members that aren't given here. A pair of members is compared in the methods that have both. The methods disagree on it if two put it in opposite orders, each by more than any stated margin, and it's otherwise too close to tell if one is within that margin. Signs are counted likewise. A percentage is null where the mean size is within the margin. Agreement between methods doesn't show that they're right.", "quantities": [{"quantity": "the harmonic wavenumber of the mean M–H stretch of MH₂, after the step, in cm⁻¹", "methods_and_checks": ["Plane-wave PAW DFT on slabs in VASP 6.6.1, with each method's force constants at its own minimum, for the atoms around the named group alone. In the quantity's name, M stands for an added group's central atom, A for one of the face's own atoms other than C, N, O or a chalcogen, and Hal for a halogen. A mean is over r²SCAN+rVV10's modes of that motion, by our code's assignment, whatever their phase or intensity, so neither it nor a highest mode need be where a member's band peaks. The other methods' modes are matched to those. Anharmonicity, which these values lack, lowers a stretch of H by about 4%, or more if it's hydrogen-bonded. Against 31 measured bands of groups on semiconductors, r²SCAN+rVV10's wavenumbers (with anharmonicity for stretches of H, and otherwise harmonic) are a median 0.6% off, or 12 cm⁻¹, with 12 too high. 30 are within 6%, and the worst is 7% off. Of 23 differences of 20 cm⁻¹ or more between like bands, 23 have the right sign, and their median error is 30%. That passed our marks, which were a median of 2.5%, nine in ten within 6%, four signs in five, and differences to 50%."], "members": [{"member": "Ge, at the two atoms of one dimer (bare Ge and bare Ge)", "note": "Here it's the mean P–H stretch of PH₂ on Ge.", "r²SCAN+rVV10": 2354.0, "rev-vdW-DF2": 2257.0, "PBEsol": 2280.0}, {"member": "Si, at the two atoms of one dimer (bare Si and bare Si)", "note": "Here it's the mean P–H stretch of PH₂ on Si.", "r²SCAN+rVV10": 2346.0, "rev-vdW-DF2": 2252.0, "PBEsol": 2264.0}, {"member": "Si₀.₂₅Ge₀.₇₅, at the two atoms of one dimer (bare Si and bare Si)", "note": "Here it's the mean P–H stretch of PH₂ on Si.", "r²SCAN+rVV10": 2354.0, "rev-vdW-DF2": 2262.0, "PBEsol": 2277.0}, {"member": "Si₀.₇₅Ge₀.₂₅, at the two atoms of one dimer (bare Si and bare Si)", "note": "Here it's the mean P–H stretch of PH₂ on Si.", "r²SCAN+rVV10": 2349.0, "rev-vdW-DF2": 2260.0, "PBEsol": 2272.0}], "agreement": {"margin": 10.0, "all methods": {"on_each_member's_sign": {"agree": 4, "disagree": 0}, "on_each_pair's_order": {"agree": 0, "disagree": 0, "too_close_to_tell": 6}}, "rev-vdW-DF2 against r²SCAN+rVV10": {"on_each_member's_sign": {"agree": 4, "disagree": 0}, "on_each_pair's_order": {"agree": 0, "disagree": 0, "too_close_to_tell": 6}, "mean_difference": -93.0, "mean_absolute_difference_as_percent_of_the_mean_size": 4.0, "mean_absolute_difference_in_changes_between_members_as_percent_of_their_mean_size": null}, "PBEsol against r²SCAN+rVV10": {"on_each_member's_sign": {"agree": 4, "disagree": 0}, "on_each_pair's_order": {"agree": 0, "disagree": 0, "too_close_to_tell": 6}, "mean_difference": -77.5, "mean_absolute_difference_as_percent_of_the_mean_size": 3.3, "mean_absolute_difference_in_changes_between_members_as_percent_of_their_mean_size": null}}}, {"quantity": "the harmonic wavenumber of the mean A–H stretch of AH, after the step, in cm⁻¹", "methods_and_checks": ["Plane-wave PAW DFT on slabs in VASP 6.6.1, with each method's force constants at its own minimum, for the atoms around the named group alone. In the quantity's name, M stands for an added group's central atom, A for one of the face's own atoms other than C, N, O or a chalcogen, and Hal for a halogen. A mean is over r²SCAN+rVV10's modes of that motion, by our code's assignment, whatever their phase or intensity, so neither it nor a highest mode need be where a member's band peaks. The other methods' modes are matched to those. Anharmonicity, which these values lack, lowers a stretch of H by about 4%, or more if it's hydrogen-bonded. Against 31 measured bands of groups on semiconductors, r²SCAN+rVV10's wavenumbers (with anharmonicity for stretches of H, and otherwise harmonic) are a median 0.6% off, or 12 cm⁻¹, with 12 too high. 30 are within 6%, and the worst is 7% off. Of 23 differences of 20 cm⁻¹ or more between like bands, 23 have the right sign, and their median error is 30%. That passed our marks, which were a median of 2.5%, nine in ten within 6%, four signs in five, and differences to 50%."], "members": [{"member": "Ge, at the two atoms of one dimer (bare Ge and bare Ge)", "note": "Here it's the mean Ge–H stretch of GeH on three Ge.", "r²SCAN+rVV10": 2054.0, "rev-vdW-DF2": 1955.0, "PBEsol": 1991.0}, {"member": "Si, at the two atoms of one dimer (bare Si and bare Si)", "note": "Here it's the mean Si–H stretch of SiH on three Si.", "r²SCAN+rVV10": 2164.0, "rev-vdW-DF2": 2086.0, "PBEsol": 2100.0}, {"member": "Si₀.₂₅Ge₀.₇₅, at the two atoms of one dimer (bare Si and bare Si)", "note": "Here it's the mean Si–H stretch of SiH on two Ge and Si.", "r²SCAN+rVV10": 2161.0, "rev-vdW-DF2": 2078.0, "PBEsol": 2092.0}, {"member": "Si₀.₇₅Ge₀.₂₅, at the two atoms of one dimer (bare Si and bare Si)", "note": "Here it's the mean Si–H stretch of SiH on three Si.", "r²SCAN+rVV10": 2163.0, "rev-vdW-DF2": 2084.0, "PBEsol": 2098.0}], "agreement": {"margin": 10.0, "all methods": {"on_each_member's_sign": {"agree": 4, "disagree": 0}, "on_each_pair's_order": {"agree": 3, "disagree": 0, "too_close_to_tell": 3}}, "rev-vdW-DF2 against r²SCAN+rVV10": {"on_each_member's_sign": {"agree": 4, "disagree": 0}, "on_each_pair's_order": {"agree": 3, "disagree": 0, "too_close_to_tell": 3}, "mean_difference": -84.8, "mean_absolute_difference_as_percent_of_the_mean_size": 4.0, "mean_absolute_difference_in_changes_between_members_as_percent_of_their_mean_size": 20.2}, "PBEsol against r²SCAN+rVV10": {"on_each_member's_sign": {"agree": 4, "disagree": 0}, "on_each_pair's_order": {"agree": 3, "disagree": 0, "too_close_to_tell": 3}, "mean_difference": -65.2, "mean_absolute_difference_as_percent_of_the_mean_size": 3.1, "mean_absolute_difference_in_changes_between_members_as_percent_of_their_mean_size": 5.7}}}, {"quantity": "the harmonic wavenumber of the mean scissor of MH₂, after the step, in cm⁻¹", "methods_and_checks": ["Plane-wave PAW DFT on slabs in VASP 6.6.1, with each method's force constants at its own minimum, for the atoms around the named group alone. In the quantity's name, M stands for an added group's central atom, A for one of the face's own atoms other than C, N, O or a chalcogen, and Hal for a halogen. A mean is over r²SCAN+rVV10's modes of that motion, by our code's assignment, whatever their phase or intensity, so neither it nor a highest mode need be where a member's band peaks. The other methods' modes are matched to those. Anharmonicity, which these values lack, lowers a stretch of H by about 4%, or more if it's hydrogen-bonded. Against 31 measured bands of groups on semiconductors, r²SCAN+rVV10's wavenumbers (with anharmonicity for stretches of H, and otherwise harmonic) are a median 0.6% off, or 12 cm⁻¹, with 12 too high. 30 are within 6%, and the worst is 7% off. Of 23 differences of 20 cm⁻¹ or more between like bands, 23 have the right sign, and their median error is 30%. That passed our marks, which were a median of 2.5%, nine in ten within 6%, four signs in five, and differences to 50%."], "members": [{"member": "Ge, at the two atoms of one dimer (bare Ge and bare Ge)", "note": "Here it's the mean scissor of PH₂ on Ge.", "r²SCAN+rVV10": 1082.0, "rev-vdW-DF2": 1048.0, "PBEsol": 1028.0}, {"member": "Si, at the two atoms of one dimer (bare Si and bare Si)", "note": "Here it's the mean scissor of PH₂ on Si.", "r²SCAN+rVV10": 1075.0, "rev-vdW-DF2": 1044.0, "PBEsol": 1023.0}, {"member": "Si₀.₂₅Ge₀.₇₅, at the two atoms of one dimer (bare Si and bare Si)", "note": "Here it's the mean scissor of PH₂ on Si.", "r²SCAN+rVV10": 1072.0, "rev-vdW-DF2": 1044.0, "PBEsol": 1025.0}, {"member": "Si₀.₇₅Ge₀.₂₅, at the two atoms of one dimer (bare Si and bare Si)", "note": "Here it's the mean scissor of PH₂ on Si.", "r²SCAN+rVV10": 1074.0, "rev-vdW-DF2": 1045.0, "PBEsol": 1024.0}], "agreement": {"margin": 10.0, "all methods": {"on_each_member's_sign": {"agree": 4, "disagree": 0}, "on_each_pair's_order": {"agree": 0, "disagree": 0, "too_close_to_tell": 6}}, "rev-vdW-DF2 against r²SCAN+rVV10": {"on_each_member's_sign": {"agree": 4, "disagree": 0}, "on_each_pair's_order": {"agree": 0, "disagree": 0, "too_close_to_tell": 6}, "mean_difference": -30.5, "mean_absolute_difference_as_percent_of_the_mean_size": 2.8, "mean_absolute_difference_in_changes_between_members_as_percent_of_their_mean_size": null}, "PBEsol against r²SCAN+rVV10": {"on_each_member's_sign": {"agree": 4, "disagree": 0}, "on_each_pair's_order": {"agree": 0, "disagree": 0, "too_close_to_tell": 6}, "mean_difference": -50.8, "mean_absolute_difference_as_percent_of_the_mean_size": 4.7, "mean_absolute_difference_in_changes_between_members_as_percent_of_their_mean_size": null}}}, {"quantity": "the harmonic wavenumber of the highest heavy-atom stretch of MH₂, after the step, in cm⁻¹", "methods_and_checks": ["Plane-wave PAW DFT on slabs in VASP 6.6.1, with each method's force constants at its own minimum, for the atoms around the named group alone. In the quantity's name, M stands for an added group's central atom, A for one of the face's own atoms other than C, N, O or a chalcogen, and Hal for a halogen. A mean is over r²SCAN+rVV10's modes of that motion, by our code's assignment, whatever their phase or intensity, so neither it nor a highest mode need be where a member's band peaks. The other methods' modes are matched to those. Anharmonicity, which these values lack, lowers a stretch of H by about 4%, or more if it's hydrogen-bonded. Against 31 measured bands of groups on semiconductors, r²SCAN+rVV10's wavenumbers (with anharmonicity for stretches of H, and otherwise harmonic) are a median 0.6% off, or 12 cm⁻¹, with 12 too high. 30 are within 6%, and the worst is 7% off. Of 23 differences of 20 cm⁻¹ or more between like bands, 23 have the right sign, and their median error is 30%. That passed our marks, which were a median of 2.5%, nine in ten within 6%, four signs in five, and differences to 50%."], "members": [{"member": "Ge, at the two atoms of one dimer (bare Ge and bare Ge)", "note": "Here it's the highest heavy-atom stretch of PH₂ on Ge.", "r²SCAN+rVV10": 341.0, "rev-vdW-DF2": 322.0, "PBEsol": 333.0}, {"member": "Si, at the two atoms of one dimer (bare Si and bare Si)", "note": "Here it's the highest heavy-atom stretch of PH₂ on Si.", "r²SCAN+rVV10": 465.0, "rev-vdW-DF2": 447.0, "PBEsol": 454.0}, {"member": "Si₀.₂₅Ge₀.₇₅, at the two atoms of one dimer (bare Si and bare Si)", "note": "Here it's the highest heavy-atom stretch of PH₂ on Si.", "r²SCAN+rVV10": 463.0, "rev-vdW-DF2": 441.0, "PBEsol": 450.0}, {"member": "Si₀.₇₅Ge₀.₂₅, at the two atoms of one dimer (bare Si and bare Si)", "note": "Here it's the highest heavy-atom stretch of PH₂ on Si.", "r²SCAN+rVV10": 466.0, "rev-vdW-DF2": 446.0, "PBEsol": 453.0}], "agreement": {"margin": 10.0, "all methods": {"on_each_member's_sign": {"agree": 4, "disagree": 0}, "on_each_pair's_order": {"agree": 3, "disagree": 0, "too_close_to_tell": 3}}, "rev-vdW-DF2 against r²SCAN+rVV10": {"on_each_member's_sign": {"agree": 4, "disagree": 0}, "on_each_pair's_order": {"agree": 3, "disagree": 0, "too_close_to_tell": 3}, "mean_difference": -19.8, "mean_absolute_difference_as_percent_of_the_mean_size": 4.6, "mean_absolute_difference_in_changes_between_members_as_percent_of_their_mean_size": 3.4}, "PBEsol against r²SCAN+rVV10": {"on_each_member's_sign": {"agree": 4, "disagree": 0}, "on_each_pair's_order": {"agree": 3, "disagree": 0, "too_close_to_tell": 3}, "mean_difference": -11.2, "mean_absolute_difference_as_percent_of_the_mean_size": 2.6, "mean_absolute_difference_in_changes_between_members_as_percent_of_their_mean_size": 4.5}}}]}